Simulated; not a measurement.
{"formula": "CaPtAl4Ge2", "space_group": "R-3m", "property": "electric field gradients and quadrupole couplings", "method": {"name": "r²SCAN", "program": "dft", "known_error": "These runs use's own PAW data, which differ from the ground state's."}, "notes": ["The gradients are for atoms at rest. Vzz is the tensor's principal value of largest size. A coupling is the size of eQVzz/h, for the isotope's tabulated quadrupole moment Q (Stone, IAEA, INDC(NDS)-0833, 2021). A site's number counts its element's sites in the structure's order.", "Spin–orbit coupling is left out, which can move the gradients at and beside Pt. In our tests it moved some heavy elements' by next to nothing, and Bi's in Bi₂Se₃ by over half.", "We haven't compared a gradient at Pt with measurement, so the known error doesn't cover it."], "caution": "Some of these results are doubtful; see the notes after them.", "values": {"sites": {"Ca": {"Vzz_1e21_V_per_m2": 0.14, "asymmetry": 0.0, "isotope": "43Ca", "quadrupole_coupling_size_MHz": 0.138, "highest_NQR_line_MHz": 0.03}, "Pt": {"Vzz_1e21_V_per_m2": -18.6, "asymmetry": 0.0, "Vzz_axis": "along c (towards a neighbouring Al)"}, "Al1": {"Vzz_1e21_V_per_m2": 0.72, "asymmetry": 0.0, "isotope": "27Al", "quadrupole_coupling_size_MHz": 2.54, "highest_NQR_line_MHz": 0.761}, "Al2": {"Vzz_1e21_V_per_m2": -1.57, "asymmetry": 0.0, "isotope": "27Al", "quadrupole_coupling_size_MHz": 5.56, "highest_NQR_line_MHz": 1.67}, "Ge": {"Vzz_1e21_V_per_m2": -0.96, "asymmetry": 0.0, "isotope": "73Ge", "quadrupole_coupling_size_MHz": 4.54, "highest_NQR_line_MHz": 0.757}}}, "structure": {"cell": {"a": 4.144, "c": 32.016}, "sites": [["Ca", "3a", 0, 0, 0], ["Pt", "3b", 0, 0, 0.5], ["Al", "6c", 0, 0, 0.194], ["Al", "6c", 0, 0, 0.42], ["Ge", "6c", 0, 0, 0.2747]], "relaxed_in": "r²SCAN", "starting_structure": "a guess, made by putting other elements into another crystal's structure, and relaxing or resizing it with learned potentials"}, "ground_state": {"method": "r²SCAN", "program": "dft", "energy_above_hull_meV_per_atom": 0, "magnetic_order": "none"}, "notes_on_the_results": {"notes": ["By Löwdin's projections in the DFT code, Pt's d orbitals hold 9.05 electrons, and dxy + dx²−y² − (dxz + dyz)/2 − dz² is +0.01, with z along the axis of Vzz. These counts move charge from anions to cations, so they compare only between sites with like neighbours, and to about 0.03 electron. A positive imbalance makes Vzz more positive, but uneven p orbitals, which aren't counted, often outweigh it.", "The gradient at Pt is what is left of large parts that cancel.", "At Ca, Al1, Al2 and Ge, a coarser mesh of k-points may change the gradient by up to a quarter, or by 0.04 × 10²¹ V/m² where it is small."]}, "run_times": {"this_property": ["r²SCAN single point with electric field gradients (8 atoms, 2,646 k-points): 40 s on 4 vCPUs (Intel Xeon).", "r²SCAN single point with electric field gradients on a coarser k-mesh as a check (8 atoms, 1,250 k-points): 45 s on 4 vCPUs (Intel Xeon).", "r²SCAN single point (8 atoms, 675 k-points): 14 s on 4 vCPUs (AMD EPYC).", "Together these used 6.6 vCPU-minutes."]}}